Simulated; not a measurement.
{"formula": "Na2U2SiO8F2", "space_group": "I4_1/amd", "property": "Bader charges", "method": {"name": "r²SCAN, with Bader's analysis of the density", "program": "our DFT code", "known_error": "In our tests on over 100 crystals, our DFT code's and VASP's mean charges of an element differed by 0.01 e in the median, and by about 0.3 e at most, in perchlorates, where our DFT code's match a calculation with all the electrons."}, "notes": ["Sites are numbered by element in the order of the structure's list, and are given only where an element's atoms differ by 0.05 e or more.", "A Bader charge is not an oxidation state: in a salt it's usually smaller, and in an alloy it also counts how the atoms share the space.", "Our own script averages the atoms' charges, and gives any maximum of the density on a bond between two like atoms of a non-metal or metalloid to those atoms.", "The values leave out spin–orbit coupling.", "The remaining notes are on the crystal's structure and ground state.", "Where empty 5f levels set the gap, that in r²SCAN can be far narrower than a hybrid functional's, and we haven't tested it against measurement.", "With spin–orbit coupling a gap in r²SCAN is usually too narrow, so it needn't be nearer the real one than the gap without."], "structure": {"origin_choice": 2, "cell": {"a": 6.96, "c": 18.433}, "sites": [["Na", "8c", 0, 0, 0], ["U", "8e", 0, 0.25, 0.2014], ["Si", "4b", 0, 0.25, 0.375], ["O", "16h", 0, 0.0108, 0.7971], ["O", "16h", 0, 0.0732, 0.4324], ["F", "8e", 0, 0.25, 0.0815]], "relaxed_in": "r²SCAN", "starting_structure": "a measured one from the Crystallography Open Database"}, "values": {"mean_charges_e": {"Na": 0.92, "U": 3.12, "Si": 3.32, "O": -1.23, "F": -0.77}, "charges_of_unlike_sites_e": {"O1": -0.99, "O2": -1.48}, "mean_basin_volumes_Å3": {"Na": 9.5, "U": 14.1, "Si": 2.8, "O": 17.4, "F": 16.9}}, "ground_state": {"method": "r²SCAN", "program": "our DFT code", "energy_above_hull_meV_per_atom": 0, "magnetic_order": "none"}, "run_times": {"this_property": ["Our DFT code, r²SCAN single point with Bader charges (30 atoms, 100 k-points): 67 s on 4 vCPUs (AMD EPYC)."]}}